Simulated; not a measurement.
{"series": "Defects on Ga's site in α-Ga2O3, at a charge of 0, as scatterers of heat", "what_changes": "the guest", "about": "These values are gathered from the members' own records, and the series may have further members that aren't given here. A pair of members is compared in the methods that have both. The methods disagree on it if two put it in opposite orders, each by more than any stated margin, and it's otherwise too close to tell if one is within that margin. Signs are counted likewise. A percentage is null where the mean size is within the margin. Agreement between methods doesn't show that they're right.", "quantities": [{"quantity": "the thermal resistivity that 1e20 defects per cm³ add at 300 K, in m K/kW", "methods_and_checks": ["Each value is from VASP's force constants in that method, our T-matrix for one defect, and phono3py's Boltzmann equation, with our own sum over the three lowest branches. HSE06 and PBEsol take part of their force constants from r²SCAN, so the three aren't independent. Scattering by free carriers is left out, and for dopants that give them the measured added resistivity is typically four times r²SCAN's. For other impurities r²SCAN's is typically off by a factor of 1.6, either way. Both missed our pass mark of 1.5. Defects nearly always lower the conductivity, so the tally of signs says little here."], "members": [{"member": "B", "note": "In r²SCAN the guest has moved 0.8 Å off the site of the Ga that it replaces, so it isn't a plain substitution.", "r²SCAN": 11.0, "HSE06": 12.6, "PBEsol": 11.7}, {"member": "Al", "r²SCAN": 1.73, "HSE06": 1.73, "PBEsol": 1.85}, {"member": "P", "r²SCAN": 8.99, "HSE06": 10.1, "PBEsol": 9.0}, {"member": "Cr", "r²SCAN": 1.22, "HSE06": 1.32, "PBEsol": 1.38}, {"member": "Fe", "r²SCAN": 0.275, "HSE06": 0.321, "PBEsol": 0.339}, {"member": "Cu", "r²SCAN": 0.8, "HSE06": 0.919, "PBEsol": 0.984}, {"member": "As", "r²SCAN": 9.65, "HSE06": 12.3, "PBEsol": 5.37}, {"member": "Y", "r²SCAN": 8.33, "HSE06": 7.52, "PBEsol": 8.61}, {"member": "In", "r²SCAN": 3.26, "HSE06": 2.99, "PBEsol": 3.33}, {"member": "Sb", "r²SCAN": 10.1, "HSE06": 11.3, "PBEsol": 11.0}, {"member": "La", "note": "In r²SCAN the guest has moved 0.5 Å off the site of the Ga that it replaces, so it isn't a plain substitution.", "r²SCAN": 12.8, "HSE06": 13.6, "PBEsol": 13.5}], "agreement": {"all methods": {"on_each_member's_sign": {"agree": 11, "disagree": 0}, "on_each_pair's_order": {"agree": 52, "disagree": 3}}, "HSE06 against r²SCAN": {"on_each_member's_sign": {"agree": 11, "disagree": 0}, "on_each_pair's_order": {"agree": 54, "disagree": 1}, "mean_difference": 0.595, "mean_absolute_difference_as_percent_of_the_mean_size": 12.8, "mean_absolute_difference_in_changes_between_members_as_percent_of_their_mean_size": 20.6}, "PBEsol against r²SCAN": {"on_each_member's_sign": {"agree": 11, "disagree": 0}, "on_each_pair's_order": {"agree": 53, "disagree": 2}, "mean_difference": -0.0993, "mean_absolute_difference_as_percent_of_the_mean_size": 11.0, "mean_absolute_difference_in_changes_between_members_as_percent_of_their_mean_size": 20.5}}}, {"quantity": "the fall in the conductivity, as a mean over directions, at 300 K with 1e20 defects per cm³, in per cent", "methods_and_checks": ["Each value is from VASP's force constants in that method, our T-matrix for one defect, and phono3py's Boltzmann equation, with our own sum over the three lowest branches. HSE06 and PBEsol take part of their force constants from r²SCAN, so the three aren't independent. Scattering by free carriers is left out, and for dopants that give them the measured added resistivity is typically four times r²SCAN's. For other impurities r²SCAN's is typically off by a factor of 1.6, either way. Both missed our pass mark of 1.5. Defects nearly always lower the conductivity, so the tally of signs says little here."], "members": [{"member": "B", "note": "In r²SCAN the guest has moved 0.8 Å off the site of the Ga that it replaces, so it isn't a plain substitution.", "r²SCAN": 15.1, "HSE06": 15.5, "PBEsol": 15.0}, {"member": "Al", "r²SCAN": 2.7, "HSE06": 2.5, "PBEsol": 2.7}, {"member": "P", "r²SCAN": 12.7, "HSE06": 12.8, "PBEsol": 12.0}, {"member": "Cr", "r²SCAN": 1.9, "HSE06": 1.9, "PBEsol": 2.0}, {"member": "Fe", "r²SCAN": 0.4, "HSE06": 0.5, "PBEsol": 0.5}, {"member": "Cu", "r²SCAN": 1.3, "HSE06": 1.3, "PBEsol": 1.5}, {"member": "As", "r²SCAN": 13.5, "HSE06": 15.1, "PBEsol": 7.5}, {"member": "Y", "r²SCAN": 11.9, "HSE06": 9.9, "PBEsol": 11.5}, {"member": "In", "r²SCAN": 5.0, "HSE06": 4.2, "PBEsol": 4.8}, {"member": "Sb", "r²SCAN": 14.1, "HSE06": 14.1, "PBEsol": 14.2}, {"member": "La", "note": "In r²SCAN the guest has moved 0.5 Å off the site of the Ga that it replaces, so it isn't a plain substitution.", "r²SCAN": 17.2, "HSE06": 16.6, "PBEsol": 16.9}], "agreement": {"margin": 1.0, "all methods": {"on_each_member's_sign": {"agree": 10, "disagree": 0, "too_close_to_tell": 1}, "on_each_pair's_order": {"agree": 46, "disagree": 2, "too_close_to_tell": 7}}, "HSE06 against r²SCAN": {"on_each_member's_sign": {"agree": 10, "disagree": 0, "too_close_to_tell": 1}, "on_each_pair's_order": {"agree": 47, "disagree": 0, "too_close_to_tell": 8}, "mean_difference": -0.127, "mean_absolute_difference_as_percent_of_the_mean_size": 6.1, "mean_absolute_difference_in_changes_between_members_as_percent_of_their_mean_size": 12.4}, "PBEsol against r²SCAN": {"on_each_member's_sign": {"agree": 10, "disagree": 0, "too_close_to_tell": 1}, "on_each_pair's_order": {"agree": 47, "disagree": 1, "too_close_to_tell": 7}, "mean_difference": -0.655, "mean_absolute_difference_as_percent_of_the_mean_size": 8.6, "mean_absolute_difference_in_changes_between_members_as_percent_of_their_mean_size": 17.9}}}, {"quantity": "the guest's mean stiffness against being moved alone, as a change in per cent from that of the atom that it replaces", "methods_and_checks": ["Each value is from VASP's force constants in that method, our T-matrix for one defect, and phono3py's Boltzmann equation, with our own sum over the three lowest branches. HSE06 and PBEsol take part of their force constants from r²SCAN, so the three aren't independent. Scattering by free carriers is left out, and for dopants that give them the measured added resistivity is typically four times r²SCAN's. For other impurities r²SCAN's is typically off by a factor of 1.6, either way. Both missed our pass mark of 1.5."], "members": [{"member": "B", "note": "In r²SCAN the guest has moved 0.8 Å off the site of the Ga that it replaces, so it isn't a plain substitution.", "r²SCAN": 74.0, "HSE06": 88.0, "PBEsol": 83.0}, {"member": "Al", "r²SCAN": -1.0, "HSE06": 0.0, "PBEsol": 2.0}, {"member": "P", "r²SCAN": 35.0, "HSE06": 51.0, "PBEsol": 28.0}, {"member": "Cr", "r²SCAN": 35.0, "HSE06": 40.0, "PBEsol": 39.0}, {"member": "Fe", "r²SCAN": -6.0, "HSE06": -1.0, "PBEsol": -8.0}, {"member": "Cu", "r²SCAN": 1.0, "HSE06": 10.0, "PBEsol": 1.0}, {"member": "As", "r²SCAN": -23.0, "HSE06": -15.0, "PBEsol": -14.0}, {"member": "Y", "r²SCAN": 19.0, "HSE06": 24.0, "PBEsol": 23.0}, {"member": "In", "r²SCAN": 24.0, "HSE06": 27.0, "PBEsol": 27.0}, {"member": "Sb", "r²SCAN": -6.0, "HSE06": -5.0, "PBEsol": 0.0}, {"member": "La", "note": "In r²SCAN the guest has moved 0.5 Å off the site of the Ga that it replaces, so it isn't a plain substitution.", "r²SCAN": 20.0, "HSE06": 24.0, "PBEsol": 23.0}], "agreement": {"margin": 2.0, "all methods": {"on_each_member's_sign": {"agree": 7, "disagree": 0, "too_close_to_tell": 4}, "on_each_pair's_order": {"agree": 47, "disagree": 2, "too_close_to_tell": 6}}, "HSE06 against r²SCAN": {"on_each_member's_sign": {"agree": 8, "disagree": 0, "too_close_to_tell": 3}, "on_each_pair's_order": {"agree": 50, "disagree": 0, "too_close_to_tell": 5}, "mean_difference": 6.45, "mean_absolute_difference_as_percent_of_the_mean_size": 29.1, "mean_absolute_difference_in_changes_between_members_as_percent_of_their_mean_size": 18.2}, "PBEsol against r²SCAN": {"on_each_member's_sign": {"agree": 8, "disagree": 0, "too_close_to_tell": 3}, "on_each_pair's_order": {"agree": 48, "disagree": 0, "too_close_to_tell": 7}, "mean_difference": 2.91, "mean_absolute_difference_as_percent_of_the_mean_size": 20.5, "mean_absolute_difference_in_changes_between_members_as_percent_of_their_mean_size": 17.2}}}]}